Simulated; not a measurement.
{"material": "amorphous SiO₂/largely crystalline HfO₂ with an oxide layer of 50% Ac and 50% Ge", "family": "dipole layers between amorphous silica and largely crystalline hafnia", "design": {"dopant": "Ge", "codopant": "Ac", "share": 50}, "added_cations_1e14_per_cm2": {"Ac": 3.63, "Ge": 3.63}, "method": "Learned potentials made this structure. NEP89 quenched the two films, and PET-MAD relaxed them, and then, with every mass set to 25 u, melted the middle of the stack at 5000 K, held it at 3200 K for 4.5 ps, cooled it to 1400 K in 9 ps and then to 100 K, and relaxed it. r²SCAN at 500 eV (PAW, Γ point, dipole correction) then relaxed it for up to 12 steps, towards 0.12 eV/Å. Atoms tagged 0 stayed where the potentials put them, and those tagged 2 moved as one body. The undoped stacks' and crystalline oxides' values were calculated beforehand in the DFT code, with the same PAW files. A threshold shift is the vacuum step of a blank, which is the same stack with a layer of HfO₂, less this stack's.", "check_against_measurements": "This method missed its check: for six elements, differences between mean shifts were 0.32 V off, where 0.25 was allowed and predicting no change gives 0.44. That supports a large change's direction, and not its size. The other quantities are unchecked. No measured shift was compared for Ac. No measured shift was compared for Ge.", "limits": "There is no silicon channel, gate metal or fixed charge, and the layer was put at the interface by hand. The potentials have no explicit long-range electrostatics. PET-MAD's energies favour large dipoles more than r²SCAN's do, so it probably exaggerates differences between layers. The slab's free faces can set its gap. The melt's height is fixed by an assumed volume for each oxide, which the added thickness mostly repeats.", "note": "This is one small glass. Its step scatters from glass to glass by 0.6 to 1.2 V, depending on the layer, so only the mean of many is a prediction. A state's shares are as the DFT code divides it among the atoms, and another division would give other shares.", "zero_of_the_shifts": "The blank only adds HfO₂ to HfO₂, which should shift nothing, yet its vacuum step lies 0.26 ± 0.05 V from that of the stack with no layer, for an unknown cause. So the zero of these shifts is unsure by about that much, and those from the blank were mostly more negative than the measured ones.", "threshold_shift_of_all_cells_V": {"mean": -0.442, "standard_error": 0.082, "cells": 124, "mean_from_the_stack_with_no_layer": -0.177}, "r2SCAN": {"vacuum_step_hafnia_less_silica_eV": 0.481, "slab_gap_eV": 2.921, "highest_filled_state_shares": {"Si": 0.0, "O": 0.95, "Hf": 0.04, "Ge": 0.0, "Ac": 0.0}, "lowest_empty_state_shares": {"Si": 0.42, "O": 0.54, "Hf": 0.0, "Ge": 0.01, "Ac": 0.02}, "threshold_shift_V": -1.886, "largest_force_left_eV_per_angstrom": 0.086, "dopants": {"Ac": {"effective_coordination_number": 5.14, "oxygen_bond_angstrom": 2.536, "share_of_its_oxygens_on_Si": 0.47, "share_of_its_oxygens_on_Hf": 0.53}, "Ge": {"effective_coordination_number": 3.95, "oxygen_bond_angstrom": 1.747, "share_of_its_oxygens_on_Si": 0.47, "share_of_its_oxygens_on_Hf": 0.4}}, "Si_O_Si_bridges": 36, "oxygens_on_one_Si": 23, "O_O_bonds": 0}, "structure_from_the_learned_potentials": {"cell_angstrom": [10.5, 10.5, 29.0], "elements": "Si O Si O O Si Si O Si O O O O Si O Si O O O O Si O Si O O Si Si Si O O O O Si O O Si O O O Si O O O Si O Si O O O O O O O Si Si O O O O O O O Si Si Si O Si O O Si O O O Hf O O O Hf Hf O Hf O O O O O O O O O O Hf O O O Hf O O O Hf O O O O O Hf O O O Hf O Hf O Hf Hf O Hf O O O O O Hf Hf O Hf Hf O O O Hf O Hf Hf O O Hf O O O Hf O Hf Hf O O O O O O O Ge Ac Ge Ac Ac O Ac O O O Ge Ge O O O", "tags": "0000110001101111111110100001111010101101010011010100110011100000000011001221112122121221222111111121221122212212212212111222111122122112212221111111111111111111111111", "positions_angstrom": [[4.75, 7.036, 8.416], [2.42, 5.132, 5.67], [0.911, 1.338, 5.935], [9.968, 1.146, 5.166], [9.935, 0.18, 16.752], [7.293, 5.623, 9.097], [4.015, 5.354, 6.048], [6.361, 6.863, 8.626], [9.177, 10.267, 5.599], [10.013, 7.677, 9.226], [8.324, 1.099, 11.683], [8.077, 5.046, 7.769], [5.536, 1.582, 11.588], [9.036, 1.076, 17.76], [6.832, 4.36, 9.964], [6.381, 9.454, 13.785], [1.911, 8.866, 9.354], [0.155, 10.051, 11.969], [4.441, 1.23, 9.185], [3.603, 10.282, 11.128], [1.158, 4.762, 8.951], [4.184, 5.686, 7.657], [4.107, 1.289, 10.779], [8.884, 2.545, 7.881], [4.571, 6.675, 5.26], [6.017, 2.934, 6.023], [1.333, 4.062, 6.264], [6.795, 0.598, 11.262], [1.623, 6.266, 8.807], [3.058, 1.914, 13.838], [7.184, 0.023, 14.704], [9.097, 10.41, 7.239], [0.771, 4.901, 14.064], [2.568, 8.235, 5.279], [3.216, 8.184, 16.696], [8.727, 3.839, 6.908], [1.51, 3.872, 13.039], [6.902, 0.729, 9.612], [7.56, 3.459, 5.818], [9.155, 7.671, 10.586], [10.188, 4.301, 6.27], [3.122, 2.485, 11.3], [1.618, 2.688, 5.429], [0.97, 7.788, 8.632], [0.124, 4.258, 9.968], [9.466, 0.004, 11.034], [4.386, 8.223, 7.356], [4.058, 4.33, 13.131], [6.209, 0.022, 7.275], [9.88, 0.814, 9.682], [0.701, 8.116, 7.097], [10.209, 9.089, 5.079], [1.262, 4.666, 15.672], [2.997, 3.173, 12.828], [6.171, 10.5, 5.645], [0.667, 1.459, 7.535], [8.185, 6.374, 10.296], [8.127, 5.274, 16.12], [4.217, 7.486, 9.9], [5.818, 1.536, 5.184], [7.659, 10.104, 5.069], [1.819, 3.884, 7.785], [4.148, 8.184, 5.733], [5.887, 1.155, 8.385], [1.2, 8.951, 5.793], [4.926, 4.071, 5.63], [9.696, 1.158, 8.125], [5.078, 9.391, 5.144], [7.156, 6.101, 18.349], [4.711, 7.541, 16.896], [1.77, 10.483, 5.805], [5.759, 2.565, 7.594], [1.674, 7.506, 20.32], [4.316, 2.464, 23.507], [0.316, 9.468, 21.918], [6.942, 4.241, 20.268], [1.953, 9.59, 14.393], [2.621, 0.646, 18.636], [6.982, 7.714, 22.404], [9.622, 7.443, 19.891], [4.319, 5.963, 23.506], [3.173, 0.715, 23.928], [1.967, 5.926, 18.152], [5.615, 7.713, 23.876], [1.504, 4.19, 20.318], [0.318, 5.966, 21.918], [5.566, 9.467, 21.92], [1.688, 2.473, 18.251], [0.363, 4.214, 23.873], [8.092, 2.464, 22.115], [8.094, 5.965, 22.113], [0.69, 8.376, 13.134], [6.446, 7.796, 20.303], [2.557, 7.906, 12.096], [4.481, 4.328, 19.491], [5.787, 5.907, 19.777], [0.323, 7.55, 16.651], [9.519, 0.797, 19.332], [8.422, 4.215, 23.926], [0.291, 2.599, 19.725], [5.564, 2.466, 21.92], [3.174, 7.716, 23.928], [9.376, 2.669, 17.795], [3.949, 9.522, 19.133], [0.313, 2.464, 21.915], [9.568, 2.464, 23.503], [3.172, 4.215, 23.931], [1.184, 9.365, 18.416], [5.614, 4.214, 23.876], [9.571, 9.464, 23.506], [6.597, 0.739, 20.146], [9.567, 5.964, 23.503], [0.366, 0.716, 23.875], [8.165, 4.363, 18.289], [1.731, 4.215, 22.402], [2.844, 9.466, 22.116], [10.097, 9.301, 19.822], [5.567, 5.964, 21.919], [5.024, 1.524, 15.813], [8.225, 9.209, 18.699], [6.515, 3.226, 17.952], [8.425, 0.717, 23.93], [4.318, 9.465, 23.505], [6.981, 0.715, 22.405], [1.042, 6.452, 13.878], [2.732, 7.968, 18.738], [3.51, 0.344, 14.881], [4.99, 6.383, 15.818], [2.842, 2.466, 22.117], [2.845, 5.964, 22.116], [5.745, 2.589, 19.715], [5.614, 0.716, 23.877], [1.731, 0.714, 22.401], [0.862, 9.455, 16.118], [4.244, 1.769, 18.692], [8.093, 9.465, 22.122], [1.733, 7.715, 22.402], [1.478, 0.81, 20.283], [8.424, 7.712, 23.93], [0.365, 7.716, 23.874], [6.98, 4.215, 22.402], [9.479, 4.2, 19.923], [0.304, 5.816, 19.838], [6.293, 9.442, 19.248], [9.695, 4.395, 13.878], [4.793, 9.501, 14.127], [9.94, 7.298, 11.906], [4.476, 6.843, 18.416], [9.972, 5.431, 17.886], [10.01, 8.833, 14.691], [7.474, 0.843, 17.279], [3.083, 8.668, 10.658], [8.565, 3.942, 11.451], [8.059, 4.35, 14.692], [8.167, 7.828, 16.457], [3.574, 3.803, 17.441], [6.885, 7.96, 14.123], [5.027, 6.389, 13.454], [5.901, 8.632, 17.215], [8.557, 9.19, 10.634], [7.141, 4.882, 13.293], [0.775, 5.902, 16.851], [6.748, 1.39, 15.761], [2.439, 0.38, 16.598], [7.68, 2.661, 14.969], [6.512, 9.775, 12.164]]}, "structure_after_r2SCAN": {"cell_angstrom": [10.5, 10.5, 29.0], "elements": "Si O Si O O Si Si O Si O O O O Si O Si O O O O Si O Si O O Si Si Si O O O O Si O O Si O O O Si O O O Si O Si O O O O O O O Si Si O O O O O O O Si Si Si O Si O O Si O O O Hf O O O Hf Hf O Hf O O O O O O O O O O Hf O O O Hf O O O Hf O O O O O Hf O O O Hf O Hf O Hf Hf O Hf O O O O O Hf Hf O Hf Hf O O O Hf O Hf Hf O O Hf O O O Hf O Hf Hf O O O O O O O Ge Ac Ge Ac Ac O Ac O O O Ge Ge O O O", "tags": "0000110001101111111110100001111010101101010011010100110011100000000011001221112122121221222111111121221122212212212212111222111122122112212221111111111111111111111111", "positions_angstrom": [[4.75, 7.036, 8.416], [2.42, 5.132, 5.67], [0.911, 1.338, 5.935], [9.968, 1.146, 5.166], [9.974, -0.037, 16.604], [7.248, 5.582, 9.08], [4.015, 5.354, 6.048], [6.361, 6.863, 8.626], [9.177, 10.267, 5.599], [10.003, 7.558, 9.157], [8.322, 0.963, 11.668], [8.077, 5.046, 7.769], [5.533, 1.468, 11.558], [9.027, 0.83, 17.578], [6.721, 4.323, 9.894], [6.384, 9.209, 13.59], [1.885, 8.878, 9.352], [0.175, 9.912, 11.87], [4.441, 1.136, 9.153], [3.598, 10.201, 11.119], [1.199, 4.786, 8.96], [4.184, 5.686, 7.657], [4.107, 1.198, 10.75], [8.884, 2.545, 7.881], [4.571, 6.675, 5.26], [6.017, 2.934, 6.023], [1.333, 4.062, 6.264], [6.797, 0.499, 11.21], [1.678, 6.284, 8.785], [2.967, 1.659, 13.694], [7.203, -0.245, 14.508], [9.097, 10.41, 7.239], [0.697, 4.682, 13.901], [2.568, 8.235, 5.279], [3.178, 7.923, 16.51], [8.727, 3.839, 6.908], [1.412, 3.634, 12.882], [6.938, 0.758, 9.573], [7.56, 3.459, 5.818], [9.125, 7.581, 10.508], [10.188, 4.301, 6.27], [3.104, 2.384, 11.198], [1.618, 2.688, 5.429], [0.97, 7.788, 8.632], [0.158, 4.272, 9.956], [9.469, -0.096, 10.988], [4.386, 8.223, 7.356], [3.952, 4.112, 13.133], [6.209, 0.022, 7.275], [9.874, 0.804, 9.674], [0.701, 8.116, 7.097], [10.209, 9.089, 5.079], [1.164, 4.437, 15.496], [2.914, 2.97, 12.755], [6.171, 10.5, 5.645], [0.667, 1.459, 7.535], [8.15, 6.298, 10.259], [8.054, 4.97, 15.961], [4.212, 7.467, 9.88], [5.818, 1.536, 5.184], [7.659, 10.104, 5.069], [1.819, 3.884, 7.785], [4.148, 8.184, 5.733], [5.887, 1.155, 8.385], [1.2, 8.951, 5.793], [4.926, 4.071, 5.63], [9.696, 1.158, 8.125], [5.078, 9.391, 5.144], [7.114, 5.825, 18.154], [4.682, 7.297, 16.702], [1.77, 10.483, 5.805], [5.759, 2.565, 7.594], [1.693, 7.209, 20.13], [4.286, 2.187, 23.307], [0.286, 9.19, 21.719], [6.93, 3.971, 20.06], [1.964, 9.347, 14.246], [2.618, 0.384, 18.46], [6.952, 7.437, 22.204], [9.636, 7.194, 19.741], [4.289, 5.685, 23.306], [3.143, 0.437, 23.729], [1.912, 5.665, 17.956], [5.585, 7.435, 23.676], [1.488, 3.921, 20.113], [0.288, 5.689, 21.718], [5.536, 9.189, 21.72], [1.648, 2.176, 18.059], [0.333, 3.936, 23.673], [8.062, 2.187, 21.915], [8.064, 5.687, 21.913], [0.67, 8.189, 13.041], [6.417, 7.521, 20.105], [2.545, 7.734, 12.003], [4.479, 4.053, 19.319], [5.763, 5.641, 19.577], [0.299, 7.317, 16.442], [9.482, 0.559, 19.157], [8.392, 3.937, 23.726], [0.274, 2.333, 19.539], [5.534, 2.188, 21.72], [3.144, 7.438, 23.728], [9.35, 2.422, 17.585], [3.94, 9.255, 18.962], [0.283, 2.186, 21.716], [9.538, 2.186, 23.303], [3.142, 3.938, 23.731], [1.18, 9.091, 18.231], [5.584, 3.936, 23.676], [9.54, 9.186, 23.307], [6.578, 0.469, 19.954], [9.537, 5.686, 23.304], [0.336, 0.438, 23.676], [8.126, 4.089, 18.107], [1.701, 3.937, 22.203], [2.814, 9.188, 21.916], [10.067, 9.053, 19.63], [5.536, 5.686, 21.719], [5.048, 1.231, 15.584], [8.215, 8.946, 18.535], [6.517, 2.907, 17.75], [8.394, 0.439, 23.731], [4.288, 9.187, 23.305], [6.951, 0.437, 22.205], [0.983, 6.227, 13.695], [2.726, 7.712, 18.566], [3.524, 0.094, 14.71], [5.015, 6.187, 15.599], [2.811, 2.188, 21.918], [2.815, 5.686, 21.916], [5.727, 2.315, 19.516], [5.584, 0.439, 23.678], [1.701, 0.436, 22.201], [0.885, 9.227, 15.983], [4.219, 1.515, 18.502], [8.063, 9.187, 21.923], [1.703, 7.437, 22.202], [1.453, 0.526, 20.092], [8.394, 7.434, 23.73], [0.335, 7.438, 23.675], [6.95, 3.937, 22.202], [9.47, 3.932, 19.724], [0.282, 5.551, 19.646], [6.275, 9.174, 19.064], [9.619, 4.202, 13.704], [4.796, 9.23, 13.931], [9.9, 7.194, 11.814], [4.439, 6.546, 18.197], [9.885, 5.242, 17.698], [10.0, 8.654, 14.554], [7.48, 0.53, 17.082], [3.062, 8.612, 10.647], [8.55, 3.784, 11.345], [7.987, 4.065, 14.535], [8.123, 7.548, 16.253], [3.506, 3.586, 17.281], [6.917, 7.717, 13.849], [4.995, 6.194, 13.228], [5.86, 8.39, 17.048], [8.57, 9.118, 10.498], [7.076, 4.609, 13.142], [0.706, 5.672, 16.675], [6.77, 1.109, 15.577], [2.48, 0.128, 16.426], [7.696, 2.359, 14.753], [6.486, 9.612, 11.975]]}, "run_times": ["melt and quench of 2 cells with the learned potential PET-MAD, 64 runs (166 atoms): 2,563 to 6,130 s each on 4 vCPUs (AMD EPYC, Intel Xeon).", "r²SCAN relaxation, 128 runs (166 atoms): 280 to 3,673 s each on 16 vCPUs (AMD EPYC, Intel Xeon).", "HSE06 single point, 4 runs (166 atoms): 729 to 1,142 s each on 16 vCPUs (AMD EPYC)."]}